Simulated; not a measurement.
{"reaction": "AlMe2(NMe2) → AlMe(NMe2) + Me", "what": "Loss of Me from (dimethylamido)dimethylaluminium as a radical, in the gas", "ligands": {"Me": "methyl", "NMe2": "dimethylamido"}, "about": "Each species is calculated as one uncharged molecule in vacuum, in its lowest form found, whatever its form in a real solid, liquid or vapour. Molecules are chosen to fill series, and some have never been made.", "series": ["Loss of Me from MMe2(NMe2) as a radical, in the gas", "Loss of X from Al(NMe2)X2 as a radical, in the gas", "Loss of Me from AlMe2Z as a radical, in the gas", "Loss of Me from AlMeₙ(NMe2)₃₋ₙ as a radical, in the gas"], "method": {"program": "The DFT code, in Gaussian basis sets, with all electrons and scalar relativity (X2C).", "structures": "Shapes, conformers and spins were searched with the learned potential OrbMol-v2. The lowest few of each spin were then relaxed in PBE0-D3(BJ), which also gave the harmonic vibrations. That used x2c-TZVPPall on C and H, and the energies' basis on other atoms.", "energies": "Single points on those structures, each with a search for lower electronic states, in x2c-TZVPPall (quadruple zeta from K on) with added diffuse functions, and with no counterpoise correction. Open shells are unrestricted, and so is a singlet where that lowers it. Each species has the spin that is lowest in ωB97M-V, which is the main method. ωB97M(2) is a double hybrid.", "CCSD(T)": "On restricted Hartree–Fock orbitals, in x2c-TZVPPall, plus MP2's change on going to x2c-QZVPPall with added diffuse functions. Hf to Hg instead have cc-pwCVTZ-PP and cc-pwCVQZ-PP, with core potentials. The valence is correlated, with any shells just under it, and the rest is frozen. It isn't extrapolated to a complete basis.", "thermal_terms": "An ideal gas at 1 bar, of rigid rotors with PBE0-D3(BJ)'s unscaled harmonic vibrations. The entropy of modes under about 100 cm⁻¹ is damped by Grimme's formula. Only one conformer counts, so entropies and free energies of floppy molecules are rough. All the methods share these terms, and the spin–orbit shift.", "charges_and_bond_orders": "Intrinsic charges and spin populations come from the DFT code's own form of intrinsic atomic orbitals, and bond orders are Wiberg–Mayer indices in similar orbitals.", "spin_orbit_coupling": "Only degenerate radicals' first-order lowering is counted, from their PBE0 orbitals, or for a free atom from the DFT code's built-in PBE atom."}, "check_against_measurements": "This reaction counts as unchecked, as the check had too few cases like it. On 36 measured main-group bond enthalpies (nearly all to H, halogens or alkyls, and none of them to Ga or In), ωB97M-V is off by a mean of 10 kJ/mol (3.1%), and passes the marks that were set beforehand.", "check_of_the_search": "Of 139 random reactions that were searched again, with 2.5 times the effort and other random starts, 0 of 263 species and 2 of 32 saddles came out over 4 kJ/mol lower. The largest fall in a barrier was 41 kJ/mol (13%). The reaction enthalpies moved by a mean of 0.1 kJ/mol (0.04%). That leaves out 1 whose repeat hadn't ended.", "products_less_reactants": {"enthalpy_at_298_K_kJ_per_mol": {"ωB97M-V": 362.5, "PBE0-D3(BJ)": 335.3, "r²SCAN-D4": 322.0, "ωB97M(2)": 354.4, "CCSD(T)": 347.3}, "agreement": "The 5 values agree on its sign. They span 40 kJ/mol, or 11% of ωB97M-V's.", "its_parts_kJ_per_mol": {"ωB97M-V electronic energy": 375.1, "spin–orbit shift": 0.0, "PBE0-D3(BJ) zero-point energy": -16.3, "heating to 298 K": 3.7}, "PBE0-D3(BJ)_entropy_at_298_K_J_per_mol_K": 155, "ωB97M-V_Gibbs_energy_at_1_bar_kJ_per_mol": {"298 K": 316, "500 K": 284, "700 K": 251}, "D3(BJ)_dispersion's_part_of_PBE0's_value_kJ_per_mol": 5.5}, "the_broken_bond_in_PBE0-D3(BJ)": {"ligand": "Me", "distances_Å": {"Al–C": 1.956}, "bond_order": 0.83, "relaxed_force_constant_N_per_m": 228, "ligand's_intrinsic_charge_e": -0.38, "ligand's_Bader_charge_e": -0.76, "electronic_energy_to_part_the_unrelaxed_fragments_kJ_per_mol": 388, "their_relaxation_afterwards_kJ_per_mol": {"the rest": 0, "the ligand": -40}}, "ceilings_on_the_rate": {"method": "A rough ceiling, as no path was searched: the equilibrium constant, times the rate at which the two products would rejoin if every collision of hard spheres 5 Å across did so, and at most kT/h. A barrier to rejoining, a change of spin or the need to line up makes the real rate lower, perhaps by powers of ten. It's the forward rate alone, in the high-pressure limit, so a small molecule at a reactor's pressure can be far slower, and a surface far faster. The rates aren't checked against measurements, and an error of 10 kJ/mol changes one 8-fold at 300 °C. The methods share their entropies, whose error can be tenfold too, and isn't in the spread.", "200 °C": {"log10_of_the_rate_per_s": {"ωB97M-V": -21.8, "PBE0-D3(BJ)": -18.8, "r²SCAN-D4": -17.3, "ωB97M(2)": -20.9, "CCSD(T)": -20.1}, "spread_across_methods_in_powers_of_ten": 4.5, "in_ωB97M-V": {"set_by": "the products' parting", "ΔH_kJ_per_mol": 362, "log10_of_the_prefactor_of_exp(−ΔH/RT)_per_s": 18.2}}, "300 °C": {"log10_of_the_rate_per_s": {"ωB97M-V": -14.8, "PBE0-D3(BJ)": -12.3, "r²SCAN-D4": -11.1, "ωB97M(2)": -14.0, "CCSD(T)": -13.4}, "spread_across_methods_in_powers_of_ten": 3.7, "in_ωB97M-V": {"set_by": "the products' parting", "ΔH_kJ_per_mol": 362, "log10_of_the_prefactor_of_exp(−ΔH/RT)_per_s": 18.2}}, "400 °C": {"log10_of_the_rate_per_s": {"ωB97M-V": -9.9, "PBE0-D3(BJ)": -7.7, "r²SCAN-D4": -6.7, "ωB97M(2)": -9.2, "CCSD(T)": -8.7}, "spread_across_methods_in_powers_of_ten": 3.1, "in_ωB97M-V": {"set_by": "the products' parting", "ΔH_kJ_per_mol": 361, "log10_of_the_prefactor_of_exp(−ΔH/RT)_per_s": 18.1}}}, "species": [{"species": "AlMe2(NMe2)", "name": "(dimethylamido)dimethylaluminium", "formula": "C4H12AlN", "spin": "singlet", "starts_relaxed": {"by the learned potential": 24, "by DFT, until clearly higher": 1}, "in_PBE0-D3(BJ)": {"bonds_to_the_centre": [{"ligand": "Me", "count": 2, "distances_Å": {"Al–C": 1.956}, "bond_order": 0.83, "relaxed_force_constant_N_per_m": 228, "ligand's_intrinsic_charge_e": -0.38}, {"ligand": "NMe2", "count": 1, "distances_Å": {"Al–N": 1.781}, "bond_order": 0.92, "relaxed_force_constant_N_per_m": 371, "ligand's_intrinsic_charge_e": -0.38}], "angles_degrees": {"C–Al–C": [125], "C–Al–N": [118]}, "centre's_charge_e": {"intrinsic": 1.14, "Bader": 2.33}, "dipole_moment_D": 0.16, "highest_filled_level_eV": -6.14, "orbital_gap_eV": 5.76, "zero_point_energy_kJ_per_mol": 402.3, "entropy_at_298_K_J_per_mol_K": 404, "strongest_harmonic_infrared_bands_[cm⁻¹,km/mol]": [[712, 111], [756, 134], [1028, 122], [2974, 222], [3003, 107]], "atoms_Å": "Al 0.000 0.000 0.000; C -0.134 -0.514 -1.883; H -1.086 -0.198 -2.318; H 0.654 -0.051 -2.485; H -0.056 -1.595 -2.018; C 0.191 -1.251 1.491; H 1.124 -1.086 2.038; H 0.189 -2.291 1.156; H -0.620 -1.140 2.217; C -0.195 2.778 -0.601; N -0.057 1.737 0.387; C 0.032 2.270 1.723; H 0.660 3.469 -0.586; H -1.098 3.382 -0.433; H -0.261 2.355 -1.605; H -0.861 2.852 1.989; H 0.136 1.467 2.456; H 0.897 2.939 1.836"}}, {"species": "AlMe(NMe2)", "name": "(dimethylamido)(methyl)aluminium", "formula": "C3H9AlN", "spin": "doublet", "⟨S²⟩_in_ωB97M-V": 0.752, "starts_relaxed": {"by the learned potential": 24, "by DFT, until clearly higher": 1}, "in_PBE0-D3(BJ)": {"bonds_to_the_centre": [{"ligand": "Me", "count": 1, "distances_Å": {"Al–C": 1.972}, "bond_order": 0.88, "relaxed_force_constant_N_per_m": 203, "ligand's_intrinsic_charge_e": -0.36}, {"ligand": "NMe2", "count": 1, "distances_Å": {"Al–N": 1.786}, "bond_order": 0.97, "relaxed_force_constant_N_per_m": 358, "ligand's_intrinsic_charge_e": -0.36}], "angles_degrees": {"C–Al–N": [117]}, "centre's_charge_e": {"intrinsic": 0.73, "Bader": 1.53}, "centre's_intrinsic_spin_population": 0.86, "dipole_moment_D": 0.58, "highest_filled_level_eV": -5.21, "orbital_gap_eV": 3.34, "zero_point_energy_kJ_per_mol": 307.9, "entropy_at_298_K_J_per_mol_K": 364, "strongest_harmonic_infrared_bands_[cm⁻¹,km/mol]": [[701, 52], [1017, 116], [1219, 65], [2978, 208], [3012, 92]], "atoms_Å": "Al 0.000 0.000 0.000; C 0.415 1.663 -0.977; H -0.078 1.654 -1.954; H 1.493 1.743 -1.145; H 0.088 2.554 -0.440; C 0.252 -2.841 -0.189; N 0.481 -1.540 -0.767; C 1.153 -1.623 -2.042; H 1.195 -3.380 -0.020; H -0.257 -2.751 0.773; H -0.369 -3.471 -0.840; H 1.316 -0.629 -2.464; H 0.568 -2.203 -2.770; H 2.133 -2.112 -1.951"}}, {"species": "Me", "name": "methyl radical", "formula": "CH3", "smiles": "[CH3]", "spin": "doublet", "⟨S²⟩_in_ωB97M-V": 0.753}], "run_times": ["search over shapes, conformers and spins, with the learned potential OrbMol-v2, 3 runs (4 to 18 atoms): 14 to 110 s each on 4 vCPUs (AMD EPYC).", "PBE0-D3(BJ) relaxations and vibrations, in the DFT code (18 atoms): 95 s on 8 vCPUs (AMD EPYC).", "single points in four functionals, with PBE0's charges and bond orders, in the DFT code (18 atoms): 59 s on 8 vCPUs (AMD EPYC).", "PBE0-D3(BJ) relaxations and vibrations, in the DFT code, 2 runs (4 to 14 atoms): 14 to 111 s each on 4 vCPUs (AMD EPYC, Intel Xeon).", "single points in four functionals, with PBE0's charges and bond orders, in the DFT code, 2 runs (4 to 14 atoms): 15 to 65 s each on 4 vCPUs (AMD EPYC).", "CCSD(T) in a triple-zeta basis, and MP2 in a quadruple-zeta one, in the DFT code, 2 runs (14 to 18 atoms): 133 to 144 s each on 16 vCPUs (AMD EPYC).", "CCSD(T) in a triple-zeta basis, and MP2 in a quadruple-zeta one, in the DFT code (4 atoms): 4 s on 4 vCPUs (AMD EPYC).", "PBE0-D3(BJ) single points of the two unrelaxed fragments, in the DFT code (14 atoms): 6 s on 4 vCPUs (AMD EPYC)."]}